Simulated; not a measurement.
{"formula": "TiFeH", "space_group": "Pmma", "property": "surface energy and work function", "of": {"face": "(1 0 0)", "terminations": ["TiFe, with H at 1.10 Å beneath it as cut", "H, with TiFe at 1.10 Å beneath it as cut"]}, "method": {"name": "r²SCAN on a slab", "program": "dft", "known_error": "In our r²SCAN tests on four faces of Fe and Ni, work functions were 0.25 to 1.0 eV too low, and Fe's mean surface energy matched measurement; other magnets' are untested."}, "notes": ["The slab was started in the crystal's magnetic order, and no other was tried at the face.", "The surface stress is rough: in our test on one face of a metal, it went from 0.8 to 1.9 N/m with the mesh and the thickness.", "The moments are sizes, for each element's outermost atoms, however deep those lie. Each is within a sphere whose radius is about 0.4 of its atom's shortest bond, so a change in that bond at the face changes the value by that alone.", "The slab's two sides differ, so its energy and stress are their means, and any pair of numbers is in the order of the terminations.", "The slab is bare and stoichiometric. A learned potential (PET-OMat) chose its cut and starting positions, from which r²SCAN relaxed it, with its middle held. A reconstruction may have been missed, and no other thickness was tried.", "The remaining notes are on the crystal's structure and ground state.", "r²SCAN can give a metal moments that are too large, or that the real one lacks, and can choose the wrong order."], "values": {"mean_surface_energy_J_per_m2": 2.11, "work_function_eV": [4.47, 4.56], "mean_tensile_surface_stress_averaged_over_directions_N_per_m": 1.7, "outer_atoms_move_out_from_slab_middle_A": [{"Ti": 0.01, "Fe": -0.04}, {"H": -0.06}], "moment_within_spheres_of_topmost_atoms_μB": [{"Ti": 0.74, "Fe": 2.19}, {"Ti": 0.69, "Fe": 2.25}], "their_moment_within_spheres_in_the_crystal_μB": [{"Ti": 0.5, "Fe": 1.61}, {"Ti": 0.5, "Fe": 1.61}]}, "structure": {"cell": {"a": 4.392, "b": 2.996, "c": 4.451}, "sites": [["Ti", "2e", 0.25, 0, 0.2534], ["Fe", "2f", 0.25, 0.5, 0.7084], ["H", "2b", 0, 0.5, 0]], "relaxed_in": "r²SCAN", "starting_structure": "a calculated one from the Materials Project", "slab": {"atoms": 18, "thickness_A": 13.2, "surface_cell": {"a": 3.0, "b": 4.45, "gamma": 90.0}}}, "ground_state": {"method": "r²SCAN", "program": "dft", "energy_above_hull_meV_per_atom": 124, "magnetic_order": "ferromagnetic"}, "notes_on_the_results": {"notes": ["The cut breaks 30.0 Ti–Fe (2.66 Å), 15.0 Ti–H (2.17 Å), 15.0 Ti–Ti (3.10 to 3.15 Å), 7.5 Fe–Fe (2.87 Å) and 7.5 Fe–H (1.70 Å) bonds per nm², for the two new faces together.", "Another cut of this face gives 2.12 J/m²."]}, "run_times": {"this_property": ["The learned potential PET-OMat, first guess at the structure, which DFT may not use (6 atoms): 12 s on 4 vCPUs (AMD EPYC).", "The learned potential PET-OMat, screening and relaxations of candidate slabs, 3 runs (at most 96 atoms): from 32 s (1 face) to 5.2 min (12 faces) on 16 vCPUs, summing to 6.5 min.", "r²SCAN relaxation in a fixed cell, 7 runs (spin-polarised, cell with vacuum): from 37 s (18 atoms, 117 k-points, 6 steps) to 1.8 min (48 atoms, 39 k-points, 6 steps) on 16 vCPUs (AMD EPYC), summing to 9.3 min.", "r²SCAN single point, 12 runs (spin-polarised): from 16 s (6 atoms, 3,705 k-points) to 2.3 min (48 atoms, 95 k-points, cell with vacuum) on 16 vCPUs (AMD EPYC), summing to 12 min.", "Together these used 7.4 vCPU-hours.", "These runs were for 7 cuts of its faces together."]}}